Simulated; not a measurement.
{"formula": "Lu2Cu(SO4)2(TeO3)2", "space_group": "P-1", "property": "surface energy and band edges", "of": {"face": "(0 0 1)", "termination": "half a plane of Cu, with O at 0.52 Å beneath it as cut"}, "method": {"name": "r²SCAN on a slab, with HSE06 for the band edges that are marked so", "program": "dft"}, "notes": ["The cut leaves half of one plane on each side, and a face that ends in a whole plane can have very different values.", "The cut breaks 7.0 Cu–O (1.95 to 2.39 Å) bonds per nm², for the two new faces together.", "The slab is bare and stoichiometric. A learned potential (PET-OMat) chose its cut and starting positions, from which r²SCAN relaxed it, with its middle held.", "The values leave out spin–orbit coupling.", "The remaining notes are on the crystal's structure and ground state.", "r²SCAN can choose the wrong magnetic order, or give one to a crystal that really has none."], "caution": "Some of these results are doubtful; see the notes after them.", "structure": {"cell": {"a": 5.331, "b": 8.102, "c": 8.128, "alpha": 114.96, "beta": 105.7, "gamma": 96.92}, "sites": [["Lu", "2i", 0.3269, 0.2666, 0.4659], ["Cu", "1a", 0, 0, 0], ["Te", "2i", 0.3738, 0.7365, 0.859], ["S", "2i", 0.0924, 0.7719, 0.2717], ["O", "2i", 0.0348, 0.2549, 0.9246], ["O", "2i", 0.0584, 0.8061, 0.773], ["O", "2i", 0.1079, 0.321, 0.6759], ["O", "2i", 0.1992, 0.9745, 0.416], ["O", "2i", 0.3213, 0.6844, 0.2818], ["O", "2i", 0.3724, 0.5773, 0.6103], ["O", "2i", 0.3851, 0.0742, 0.1499]], "relaxed_in": "r²SCAN", "starting_structure": "a measured one from the Crystallography Open Database", "slab": {"atoms": 126, "thickness_A": 20.6, "surface_cell": {"a": 8.1, "b": 10.66, "gamma": 83.1}}}, "values": {"surface_energy_J_per_m2": null, "ionisation_energy_eV": null, "electron_affinity_eV": null}, "ground_state": {"method": "r²SCAN", "program": "dft", "energy_above_hull_meV_per_atom": 0, "magnetic_order": "antiferromagnetic"}, "notes_on_the_results": {"notes": ["The slab, or the cell that it's set against, may not have kept the crystal's state of spins and orbitals, since the slab has under a quarter of that cell's gap. So its figures are unreliable, and none is given as a value.", "The remaining notes are on the crystal's structure and ground state.", "Without a U, the gap in r²SCAN of a compound with moments on an open d shell can be several times too narrow."], "on_the_method": {"known_error": "None applies, since it gives no value."}}, "run_times": {"this_property": ["The learned potential PET-OMat, first guess at the structure, which DFT may not use (42 atoms): 18 s on 4 vCPUs (AMD EPYC).", "The learned potential PET-OMat, screening and relaxations of candidate slabs, 4 runs: from 4.3 min (at most 96 atoms, 1 face) to 21 min (at most 200 atoms, 8 faces) on 16 vCPUs (AMD EPYC), summing to 40 min.", "r²SCAN relaxation in a fixed cell, 6 runs (spin-polarised, cell with vacuum): from 2.0 min (84 atoms, 4 k-points, 9 steps) to 8.4 min (126 atoms, 9 k-points, 9 steps) on 16 vCPUs (AMD EPYC), summing to 20 min.", "r²SCAN single point, 12 runs (spin-polarised): from 17 s (42 atoms, 24 k-points) to 7.4 min (126 atoms, 12 k-points, cell with vacuum) on 16 vCPUs (AMD EPYC), summing to 21 min.", "r²SCAN single point with band energies, 4 runs (spin-polarised): from 18 s (42 atoms, 18 k-points, bands at 1 k-point) to 11 min (126 atoms, 12 k-points, bands at 17 k-points, cell with vacuum) on 16 vCPUs (AMD EPYC), summing to 21 min.", "HSE06 single point with band energies (42 atoms, 18 k-points, bands at 2 k-points, spin-polarised): 58 s on 32 vCPUs (AMD EPYC).", "HSE06 single point, 3 runs (84 atoms, 4 k-points, spin-polarised, cell with vacuum): 5.9 to 7.7 min each on 16 vCPUs (AMD EPYC), summing to 20 min.", "Together these used 33 vCPU-hours.", "These runs were for 3 cuts of its faces together."]}}